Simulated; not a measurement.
{"material": "amorphous SiO₂/largely crystalline HfO₂ with an oxide layer of 50% Gd and 50% Sc, at 3.6×10¹⁴ cations/cm²", "family": "thinner and thicker dipole layers between amorphous silica and largely crystalline hafnia", "design": {"dopant": "Gd", "codopant": "Sc", "share": 50, "cations": 4}, "added_cations_1e14_per_cm2": {"Gd": 1.81, "Sc": 1.81}, "method": "Learned potentials made this structure. NEP89 quenched the two films, and PET-MAD relaxed them, and then, with every mass set to 25 u, melted the middle of the stack at 5000 K, held it at 3200 K for 4.5 ps, cooled it to 1400 K in 9 ps and then to 100 K, and relaxed it. r²SCAN in VASP at 420 eV (PAW, Γ point, dipole correction) then relaxed it for up to 12 steps, towards 0.12 eV/Å. Atoms tagged 0 stayed where the potentials put them, and those tagged 2 moved as one body. A threshold shift is the vacuum step of a blank, which is the same stack with a layer of HfO₂, less this stack's. The learned potential is poor for open 4f shells, so it melted Y in place of Gd, and only the DFT relaxation tells the two apart. There Gd is trivalent, with its 4f electrons held in the core, so their levels are left out of the gap. Our DFT code has no PAW file of Eu, Gd or Yb with 4f in the core, so VASP calculated these cells. The undoped ones are our DFT code's. The blank's layer has as many cations as this one. What HSE06 adds to the blank is taken from a blank with eight. No cell was tested for whether bonds still join the silica to the hafnia.", "check_against_measurements": "At this dose the method failed its check. With La, Al and Y, mean shifts from the blank were 0.165 V off, where predicting no shift gives 0.166, though the three came out in the measured order. From the stack with no layer, which wasn't the check's zero, they were 0.05 V off. The measured values were interpolated or scaled from other doses, and the other elements and quantities are unchecked at this one. Measured with Gd alone, in other stacks: about −0.35 V from a cap of unknown dose, though +0.11 V without the gate's silicon overlayer (Caraveo-Frescas et al., Applied Physics Letters, 2012). Measured with Sc alone, in other stacks: −0.05 V for a whole film of its oxide, with fixed charge taken out (Adachi et al., ECS Transactions 11(4), 157, 2007).", "limits": "There is no silicon channel, gate metal or fixed charge, and the layer was put at the interface by hand. The potentials have no explicit long-range electrostatics. PET-MAD's energies favour large dipoles more than r²SCAN's do, so it probably exaggerates differences between layers. The slab's free faces can set its gap. The melt's height is fixed by an assumed volume for each oxide, which the added thickness mostly repeats.", "note": "This is one small glass. Its step scatters from glass to glass by 0.6 to 1.2 V, depending on the layer, so only the mean of many is a prediction. A state's shares are of its weight inside VASP's PAW spheres, and another division would give other shares.", "zero_of_the_shifts": "The blank only adds HfO₂ to HfO₂, which should shift nothing, yet its vacuum step lies 0.21 ± 0.05 V from that of the stack with no layer, for an unknown cause. So the zero of these shifts is unsure by about that much, and those from the blank were mostly more negative than the measured ones. This layer's mean shift is negative from the blank and positive from the stack with no layer, so the calculation doesn't show which way it moves a threshold.", "threshold_shift_of_all_cells_V": {"mean": -0.132, "standard_error": 0.083, "cells": 128, "mean_from_the_stack_with_no_layer": 0.081}, "r2SCAN": {"vacuum_step_hafnia_less_silica_eV": 0.425, "slab_gap_eV": 2.16, "highest_filled_state_shares": {"Si": 0.0, "O": 0.92, "Hf": 0.07, "Gd": 0.0, "Sc": 0.0}, "lowest_empty_state_shares": {"Si": 0.44, "O": 0.56, "Hf": 0.0, "Gd": 0.0, "Sc": 0.0}, "threshold_shift_V": -2.246, "largest_force_left_eV_per_angstrom": 0.24, "dopants": {"Gd": {"effective_coordination_number": 5.48, "oxygen_bond_angstrom": 2.29, "share_of_its_oxygens_on_Si": 0.3, "share_of_its_oxygens_on_Hf": 0.8}, "Sc": {"effective_coordination_number": 4.26, "oxygen_bond_angstrom": 2.05, "share_of_its_oxygens_on_Si": 0.67, "share_of_its_oxygens_on_Hf": 0.44}}, "Si_O_Si_bridges": 42, "oxygens_on_one_Si": 11, "O_O_bonds": 0}, "structure_from_the_learned_potentials": {"cell_angstrom": [10.5, 10.5, 28.0], "elements": "Si Si Si O O O O O Si O O O O O O O O O Si O Si O O O Si O O O O O Si O Si O O Si Si O Si Si Si O O O Si O O O Si O O Si O Si Si O O O O O O O O Si O O O Si Si O Si Si Hf O O Hf Hf O Hf O O O O O O Hf O Hf O Hf Hf O O Hf Hf O O O O Hf O O Hf O O O O Hf Hf Hf O Hf O O O O O Hf O O O O O Hf O Hf Hf O Hf O O O Hf O Hf O O O O O Hf O O O O Gd O O Gd Sc Sc O O O", "tags": "1010001100100101101101001010101101011000111101100110110100011001010110001221222122211212222212121222111211211122111121211121212211112222212111211111111111", "positions_angstrom": [[4.766, 8.473, 11.38], [5.356, 6.507, 5.966], [5.401, 1.894, 9.302], [4.18, 5.397, 5.805], [1.628, 4.806, 5.733], [1.114, 8.47, 7.9], [4.571, 3.07, 10.083], [3.097, 2.971, 12.375], [8.049, 5.33, 6.177], [6.78, 2.412, 8.63], [8.342, 2.959, 11.154], [6.089, 2.103, 6.114], [2.906, 4.525, 8.029], [8.17, 3.339, 16.815], [0.042, 10.028, 6.101], [10.078, 1.122, 10.456], [4.568, 7.22, 12.326], [6.75, 5.894, 5.372], [2.946, 5.586, 9.163], [5.823, 9.442, 12.134], [1.043, 8.726, 6.307], [5.392, 7.984, 9.921], [2.514, 9.02, 5.748], [9.442, 9.755, 8.434], [0.534, 2.021, 9.524], [4.476, 9.098, 7.652], [3.393, 9.259, 11.006], [7.927, 3.803, 6.686], [2.27, 10.397, 16.674], [8.487, 1.21, 6.883], [9.357, 4.136, 10.727], [1.704, 0.18, 12.506], [0.017, 8.71, 9.057], [9.935, 1.939, 12.927], [3.513, 2.834, 6.092], [1.023, 10.015, 15.696], [9.068, 1.568, 11.664], [0.571, 7.324, 5.647], [4.574, 1.642, 6.465], [4.758, 7.742, 8.486], [3.109, 3.184, 10.795], [7.922, 0.458, 11.862], [5.753, 0.738, 10.334], [5.689, 1.502, 12.87], [0.358, 5.767, 6.086], [0.029, 3.55, 9.738], [0.844, 9.291, 10.307], [5.62, 6.753, 7.548], [9.351, 6.058, 8.612], [2.764, 4.885, 10.548], [8.628, 5.136, 9.705], [4.083, 9.208, 6.071], [2.677, 6.572, 14.457], [10.063, 4.984, 13.619], [9.804, 0.37, 7.305], [9.776, 7.353, 9.457], [4.896, 7.964, 5.346], [0.142, 5.61, 7.707], [4.504, 1.344, 8.07], [4.768, 8.562, 16.776], [2.098, 2.192, 9.992], [0.369, 1.413, 8.009], [4.37, 0.25, 5.647], [1.431, 7.44, 13.846], [9.456, 5.36, 5.351], [10.001, 4.908, 11.984], [3.315, 7.041, 8.652], [1.861, 9.374, 11.588], [6.307, 0.444, 11.836], [8.207, 6.273, 7.498], [3.06, 4.377, 6.406], [7.349, 2.369, 7.094], [6.335, 7.442, 17.162], [9.86, 5.027, 22.597], [6.364, 7.834, 22.653], [8.144, 9.858, 18.525], [1.114, 8.985, 22.222], [9.862, 10.276, 22.598], [8.111, 3.734, 22.226], [4.76, 0.953, 17.076], [1.112, 7.515, 20.831], [1.11, 4.99, 20.639], [2.861, 5.027, 22.593], [0.09, 6.511, 14.028], [3.488, 3.705, 17.462], [2.862, 1.151, 21.123], [2.708, 1.001, 18.95], [8.114, 8.984, 22.226], [6.359, 2.584, 22.654], [6.361, 1.148, 21.128], [1.111, 3.735, 22.221], [8.11, 2.263, 20.84], [9.765, 3.49, 18.74], [2.863, 6.401, 21.123], [6.968, 4.873, 15.365], [4.62, 10.24, 20.64], [6.528, 0.889, 19.014], [2.863, 7.837, 22.648], [4.617, 4.991, 20.641], [4.612, 3.734, 22.224], [6.259, 3.6, 18.52], [2.811, 5.771, 19.008], [1.152, 9.776, 18.638], [8.113, 7.514, 20.837], [6.317, 8.848, 18.786], [7.99, 5.859, 16.929], [8.111, 4.987, 20.643], [4.7, 2.832, 13.905], [8.068, 4.662, 18.554], [2.935, 1.814, 17.098], [4.614, 7.515, 20.835], [9.86, 1.148, 21.126], [8.141, 0.785, 16.981], [1.134, 3.003, 17.111], [2.824, 8.796, 18.848], [5.983, 2.936, 15.476], [8.111, 10.238, 20.644], [6.521, 1.98, 17.291], [6.361, 5.025, 22.6], [10.016, 0.859, 18.805], [5.15, 5.671, 16.68], [9.854, 5.978, 18.977], [1.11, 10.24, 20.639], [9.773, 2.096, 17.221], [9.865, 7.836, 22.649], [4.534, 9.749, 18.387], [4.616, 8.985, 22.224], [1.11, 2.264, 20.832], [0.996, 4.712, 18.558], [8.022, 8.52, 16.976], [0.941, 5.753, 16.875], [6.373, 6.175, 18.966], [6.363, 6.398, 21.127], [4.612, 2.265, 20.834], [9.861, 6.399, 21.125], [6.362, 10.275, 22.602], [2.863, 10.277, 22.592], [0.734, 3.976, 14.163], [2.86, 2.587, 22.647], [6.558, 6.858, 14.994], [4.633, 4.978, 18.496], [0.105, 9.327, 16.808], [9.862, 2.586, 22.651], [9.874, 8.73, 19.0], [1.298, 8.846, 14.641], [2.254, 4.662, 15.582], [8.591, 4.746, 14.237], [0.428, 0.967, 15.282], [9.798, 7.307, 17.191], [4.766, 6.73, 14.179], [1.25, 1.854, 13.561], [5.164, 4.77, 13.945], [3.036, 2.451, 14.996], [1.613, 7.92, 12.322]]}, "structure_after_r2SCAN": {"cell_angstrom": [10.5, 10.5, 28.0], "elements": "Si Si Si O O O O O Si O O O O O O O O O Si O Si O O O Si O O O O O Si O Si O O Si Si O Si Si Si O O O Si O O O Si O O Si O Si Si O O O O O O O O Si O O O Si Si O Si Si Hf O O Hf Hf O Hf O O O O O O Hf O Hf O Hf Hf O O Hf Hf O O O O Hf O O Hf O O O O Hf Hf Hf O Hf O O O O O Hf O O O O O Hf O Hf Hf O Hf O O O Hf O Hf O O O O O Hf O O O O Gd O O Gd Sc Sc O O O", "tags": "1010001100100101101101001010101101011000111101100110110100011001010110001221222122211212222212121222111211211122111121211121212211112222212111211111111111", "positions_angstrom": [[4.81, 8.274, 11.433], [5.356, 6.507, 5.966], [5.428, 1.826, 9.308], [4.18, 5.397, 5.805], [1.628, 4.806, 5.733], [1.114, 8.47, 7.9], [4.643, 2.992, 10.129], [3.119, 2.788, 12.369], [8.049, 5.33, 6.177], [6.78, 2.412, 8.63], [8.385, 2.835, 11.07], [6.089, 2.103, 6.114], [2.906, 4.525, 8.029], [8.137, 2.763, 16.778], [0.042, 10.028, 6.101], [10.212, 1.075, 10.484], [4.68, 7.022, 12.391], [6.75, 5.894, 5.372], [2.976, 5.57, 9.188], [5.884, 9.283, 12.095], [1.043, 8.726, 6.307], [5.397, 7.869, 9.931], [2.514, 9.02, 5.748], [9.442, 9.755, 8.434], [0.602, 1.997, 9.519], [4.476, 9.098, 7.652], [3.4, 9.022, 11.113], [7.927, 3.803, 6.686], [2.11, 9.947, 16.644], [8.487, 1.21, 6.883], [9.385, 4.048, 10.707], [1.675, -0.081, 12.576], [0.017, 8.71, 9.057], [9.85, 1.752, 12.969], [3.513, 2.834, 6.092], [0.872, 9.587, 15.666], [9.094, 1.446, 11.625], [0.571, 7.324, 5.647], [4.574, 1.642, 6.465], [4.758, 7.742, 8.486], [3.169, 3.11, 10.815], [7.969, 0.296, 11.662], [5.771, 0.575, 10.228], [5.744, 1.336, 12.739], [0.358, 5.767, 6.086], [0.068, 3.515, 9.702], [0.873, 9.18, 10.325], [5.62, 6.753, 7.548], [9.351, 6.058, 8.612], [2.854, 4.817, 10.558], [8.685, 5.111, 9.723], [4.083, 9.208, 6.071], [2.659, 6.237, 14.402], [10.097, 4.654, 13.664], [9.804, 0.37, 7.305], [9.737, 7.37, 9.427], [4.896, 7.964, 5.346], [0.142, 5.61, 7.707], [4.504, 1.344, 8.07], [4.746, 8.05, 16.706], [2.17, 2.17, 9.933], [0.369, 1.413, 8.009], [4.37, 0.25, 5.647], [1.412, 7.104, 13.807], [9.456, 5.36, 5.351], [10.036, 4.695, 12.022], [3.315, 7.041, 8.652], [1.849, 9.129, 11.642], [6.357, 0.269, 11.72], [8.207, 6.273, 7.498], [3.06, 4.377, 6.406], [7.349, 2.369, 7.094], [6.254, 6.888, 17.186], [9.798, 4.358, 22.552], [6.301, 7.165, 22.608], [8.08, 9.262, 18.492], [1.051, 8.316, 22.176], [9.8, 9.608, 22.553], [8.049, 3.065, 22.181], [4.708, 0.373, 17.0], [1.05, 6.846, 20.786], [1.048, 4.322, 20.594], [2.798, 4.358, 22.548], [0.059, 6.206, 14.079], [3.616, 3.081, 17.365], [2.8, 0.482, 21.078], [2.735, 0.386, 18.922], [8.052, 8.315, 22.181], [6.297, 1.915, 22.608], [6.299, 0.479, 21.083], [1.049, 3.066, 22.176], [8.047, 1.594, 20.794], [9.675, 2.876, 18.734], [2.8, 5.732, 21.078], [6.963, 4.359, 15.331], [4.558, 9.571, 20.595], [6.419, 0.268, 18.951], [2.801, 7.168, 22.603], [4.555, 4.322, 20.596], [4.55, 3.066, 22.178], [6.214, 3.001, 18.466], [2.74, 5.076, 18.952], [1.077, 9.175, 18.586], [8.05, 6.845, 20.792], [6.239, 8.241, 18.779], [7.872, 5.277, 16.923], [8.049, 4.319, 20.598], [4.643, 2.437, 13.902], [8.005, 4.053, 18.529], [2.904, 1.266, 17.107], [4.552, 6.846, 20.79], [9.797, 0.48, 21.081], [8.085, 0.229, 17.0], [1.13, 2.425, 17.221], [2.765, 8.225, 18.722], [5.958, 2.44, 15.43], [8.049, 9.57, 20.598], [6.452, 1.406, 17.238], [6.299, 4.356, 22.555], [9.963, 0.239, 18.785], [4.959, 5.225, 16.665], [9.761, 5.361, 18.927], [1.048, 9.571, 20.594], [9.719, 1.513, 17.222], [9.803, 7.167, 22.604], [4.488, 9.205, 18.357], [4.553, 8.316, 22.179], [1.047, 1.595, 20.787], [0.883, 4.113, 18.543], [7.928, 7.959, 16.96], [0.897, 5.16, 16.856], [6.312, 5.55, 18.941], [6.301, 5.729, 21.082], [4.55, 1.596, 20.789], [9.799, 5.731, 21.08], [6.3, 9.606, 22.557], [2.801, 9.608, 22.547], [0.8, 3.68, 14.19], [2.798, 1.918, 22.602], [6.569, 6.334, 15.023], [4.599, 4.381, 18.475], [-0.006, 8.79, 16.727], [9.8, 1.917, 22.605], [9.826, 8.108, 18.921], [1.28, 8.525, 14.556], [2.438, 4.303, 15.65], [8.622, 4.352, 14.258], [0.238, 0.549, 15.315], [9.728, 6.72, 17.095], [4.772, 6.383, 14.245], [1.165, 1.555, 13.676], [5.059, 4.362, 14.007], [2.972, 1.976, 14.958], [1.552, 7.623, 12.272]]}, "run_times": ["melt and quench of 2 cells with the learned potential PET-MAD, 64 runs (154 atoms): 2,725 to 5,747 s each on 4 vCPUs (AMD EPYC, Intel Xeon).", "r²SCAN relaxation in VASP, 128 runs (154 atoms): 889 to 4,118 s each on 16 vCPUs (AMD EPYC, Intel Xeon).", "HSE06 single point in VASP, 4 runs (154 atoms): 1,072 to 1,148 s each on 16 vCPUs (AMD EPYC, Intel Xeon)."]}